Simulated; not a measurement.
{"title": "Selective deposition: a molecule's loss from a full layer of BuSH [butanethiol] on bare TiN(100), by heat", "notation": "A star marks what is bound to the surface. Where an atom or a bond is called the face's, it may be the layer's.", "scope": "Only a few sorts of loss were searched, and “the by-product” is whatever leaves the layer. The molecule's going back as it came isn't among them. What a scission leaves on the metal wasn't followed further. No other isomer of what leaves was searched.", "series": [{"series": "Selective deposition: a molecule's loss from a layer of BuSH [butanethiol] on each surface, by heat", "what_changes": "the surface"}, {"series": "Selective deposition: a molecule's loss from a layer of each inhibitor on bare TiN(100), by heat", "what_changes": "the inhibitor"}], "method": {"slab": "The slab was cut from the bulk crystal, with 4 atomic layers. The lowest 2 are held at the bulk's places. Its pattern was then repeated in a wider cell. It carries a layer of C₄H₉S from BuSH, held by S–Ti bonds (BuSH → C₄H₉S* + ½ H₂), with 10 in the cell, or 5.6 per nm². Learned potentials proposed that packing, and it's full by our own criterion. For each sort of loss up to three molecules were tried, from the half that the potential finds better held (or the nearest pairs, for a disulfide), and the easiest is given. A weaker one may go sooner, and the last ones later. For this record DFT relaxed all but the 80 held atoms of the slab's 300 (Ti₈₀C₄₀H₉₀N₈₀S₁₀), in a periodic cell of 13.36 by 13.36 Å at 90° (1.78 nm²) that is 30 Å high.", "dft": "Plane-wave PAW DFT, with a cutoff of 510 eV (around which the plane waves fade out), a 2×2 mesh of k-points shifted from Γ by 0.5 and 0.5 of a step, Gaussian smearing of 0.2 eV and a dipole correction. Each gas is one molecule in a box, at the same cutoff. Structures were converged on r²SCAN+rVV10's own forces, to 0.03 eV/Å unless a doubt says otherwise, by our optimiser, in which a learned potential only chooses the next point. Each energy is then a single point with a search for lower electronic states, magnetic ones included. The values in optB88-vdW, rev-vdW-DF2 and RPBE are such single points on r²SCAN+rVV10's structures, and not those methods' own minima or saddles. RPBE has no dispersion term, so can put a state that dispersion binds, as it does a large adsorbed molecule, far too high.", "search_for_reactions": "The sorts of reaction were chosen by rule, from the molecule's groups and the face's sites. Each was searched with the potential PET-MAD (PET-MAD-S 1.6, learned from r²SCAN without spin), with D3(BJ) added, from many conformers at a few sites of each kind, by climbing from half-made bonds and by driving them. DFT followed the likeliest paths of the likeliest sorts, going by their tops and by how firmly their products are held. A product is its own path's, and a lower one may lie at another site. A saddle has a negative curvature in DFT, and was followed down on both sides. No barrier was searched for between the layer and a path's own start. A lower path, or another reaction altogether, may exist.", "warnings": "The optimiser's points go through the program's interface for dynamics, which can warn of a trajectory's energy whenever the search jumps to an unrelated structure. A real change of electronic state at a given structure shows against its single point, and is then listed as a doubt.", "states": "All of these are r²SCAN+rVV10's, unless a key names another method. An atom's number is its place in the cell, and a bonded neighbour is any atom within about 1.3 times the sum of the covalent radii, which at a saddle can be a mere contact. Energies count from the surface before the step, with any arriving gas far away. An imaginary wavenumber is from DFT's curvature along a direction that the optimiser's model gave, so its size is a lower limit. Atoms' moments are Hirshfeld's. Where a molecule has no bound empty level, its LUMO is a state of its box. The dipole is the whole cell's, and is positive where its positive end is on top. Positions are those of the molecule and the atoms that hold it, with the vacuum along +z."}, "known_errors": ["This method's transition states missed our check against measurements: r²SCAN+rVV10 put 18 of 19, mostly of small molecules on silicon and metals, lower against the gas than experiments do, and was off by 0.38 eV on average (76% of their mean size, or 3.7 decades in a rate at 250 °C), and rev-vdW-DF2 by 0.30 eV (59%). A second check judged r²SCAN+rVV10's mean errors by pass marks that we fixed beforehand. Its measurements are mostly of small molecules, and its desorptions mostly of weakly bound ones, near 200 K. The 55 free-energy barriers to desorption from metals were 22% off, mostly too high, which passes, but is no better than guessing one value for all (rev-vdW-DF2 was 30% off, mostly too low, and misses). Without Au and Ag r²SCAN+rVV10's error is 32%, which would miss. The 31 on bare oxides and graphite were 18% off, which passes (rev-vdW-DF2 was 29% off, and misses). The 20 prefactors of desorption were 1.5 decades off, mostly too high, which only just passes, but is no better than guessing one value for all. The 16 free-energy barriers to a first reaction on metals were 26% off, mostly too low, which misses (rev-vdW-DF2 was 26% off, mostly too low, and misses). The 14 free-energy barriers to a layer's decomposition on metals were 51% off, mostly too high, which misses, and is no better than guessing one value for all (rev-vdW-DF2 was 50% off, and misses). The worst was four times too high, in a perfect layer that left its fragments no free site, and 3 more layers gave no value. The 10 chances that a precursor reacts at a collision were 4.2 decades off, too high in 8, which misses, and is no better than guessing one value for all (rev-vdW-DF2 was 4.0 decades off, too high in 8, and misses). About half of those references are our estimates from the dose that saturates a face, whereas the calculation is for its best site. The 12 chances that H₂ or CH₄ reacts at a collision with a metal were 1.6 decades off, too high in 12, which passes (rev-vdW-DF2 was 1.0 decades off, too high in 10, and passes). The 43 full layers' densities were 27% off, which misses. On metals the outcome was right for 42 of 43 molecules that react on heating, and 18 of 27 that leave whole, which misses. Another 5 of its slowest cases hadn't ended. No rate was checked for a precursor of Mo, Ru or Hf, on a native oxide, or for any precursor on a layer.", "Outside the rates, energies are electronic ones, extrapolated to no smearing, with no zero-point, thermal or entropy terms and no spin–orbit coupling. They hold for this slab and coverage, and the slab's size wasn't varied for this case.", "The layer is one small, perfect patch, and its neighbours' rearranging adds noise to every energy. A molecule beside a gap, a step or an earlier loss may go much sooner. One that has made further bonds to the face or to its neighbours, which this layer leaves out, may go much later.", "These are calculated steps on ideal slabs, and no forecast of whether or where a film grows, even where the methods agree. A rule that we built on such steps called 22 of 50 published cases of selective deposition rightly (44%), where always saying “no selectivity” gets 25."], "doubts": ["Like thiolates on this face pass their alkyl to a neighbour's S, over far lower tops. No such path was calculated here, so the layer may go sooner than this.", "Some of these results are doubtful; see the notes after them."], "reactions": [{"sort": "loss of an alkene", "equation": "C₄H₉S* → C₄H₈ + SH*", "reacting_bonds": {"where_the_path's_search_began": "with a hydrogen going to an S atom bonded to one C and two Ti, for the first molecule that was tried", "bonds_to_form": ["H200–S193"], "bonds_to_break": ["S193–C192", "C191–H200"]}, "outcome": "Two saddles were found on the path.", "values": [{"quantity": "energy of the highest saddle, from the surface before it", "eV": {"r²SCAN+rVV10": 3.03, "optB88-vdW": 2.91, "rev-vdW-DF2": 2.85, "RPBE": 2.86}, "agreement": "The slab's 3 methods with dispersion agree on the sign, and span 0.18 eV, or 6% of r²SCAN+rVV10's value. RPBE, without dispersion, has the same sign as r²SCAN+rVV10."}, {"quantity": "reaction energy with all the products on the surface, from the surface before it", "eV": {"r²SCAN+rVV10": 1.1, "optB88-vdW": 0.95, "rev-vdW-DF2": 0.98, "RPBE": 0.34}, "agreement": "The slab's 3 methods with dispersion agree on the sign, and span 0.15 eV, or 14% of r²SCAN+rVV10's value. RPBE, without dispersion, has the same sign as r²SCAN+rVV10."}, {"quantity": "reaction energy with the by-product in the gas, from the surface before it", "eV": {"r²SCAN+rVV10": 1.57, "optB88-vdW": 1.58, "rev-vdW-DF2": 1.42, "RPBE": -0.08}, "agreement": "The slab's 3 methods with dispersion agree on the sign, and span 0.16 eV, or 10% of r²SCAN+rVV10's value. RPBE, without dispersion, has the opposite sign to r²SCAN+rVV10."}, {"quantity": "desorption energy of the by-product, which includes the surface's relaxation afterwards, with no barrier searched for", "eV": {"r²SCAN+rVV10": 0.47, "optB88-vdW": 0.63, "rev-vdW-DF2": 0.43, "RPBE": -0.42}, "agreement": "The slab's 3 methods with dispersion agree on the sign, and span 0.20 eV, or 43% of r²SCAN+rVV10's value. RPBE, without dispersion, has the opposite sign to r²SCAN+rVV10."}], "states": [{"state": "the path's start", "is": "a minimum", "energy_eV": 0.2, "lengths_Å": {"H200–S193": 2.72, "S193–C192": 1.83, "C191–H200": 1.09}}, {"state": "saddle 1", "is": "a saddle", "energy_eV": 3.03, "lengths_Å": {"H200–S193": 1.5, "S193–C192": 1.84, "C191–H200": 1.74}, "angles_deg": {"C192–S193–H200": 76, "C191–H200–S193": 102}, "imaginary_wavenumber_per_cm": 1831, "bonded_neighbours_Å": {"C191": "H199 1.09, C192 1.49, C190 1.49", "C192": "H202 1.09, H201 1.09, C191 1.49, S193 1.84", "S193": "H200 1.50, C192 1.84, Ti127 2.75, Ti132 2.77", "H200": "S193 1.50"}, "bader_charges_e": {"C191": -0.09, "C192": -0.05, "S193": -0.29, "H200": 0.09}, "moments_muB": {"cell": 0.38, "C191": 0.37, "C192": 0.03, "S193": 0.1, "H200": 0.01}, "work_function_eV": 3.59, "dipole_e_Å": -1.0}, {"state": "intermediate 1", "is": "a minimum", "energy_eV": 2.34, "lengths_Å": {"H200–S193": 1.35, "S193–C192": 1.85, "C191–H200": 2.96}}, {"state": "saddle 2", "is": "a saddle", "energy_eV": 2.48, "lengths_Å": {"H200–S193": 1.35, "S193–C192": 2.09, "C191–H200": 3.1}, "angles_deg": {"C192–S193–H200": 100, "C191–H200–S193": 71}, "imaginary_wavenumber_per_cm": 476, "bonded_neighbours_Å": {"C191": "H199 1.09, C192 1.41, C190 1.48", "C192": "H202 1.08, H201 1.09, C191 1.41, S193 2.09", "S193": "H200 1.35, C192 2.09, Ti132 2.70, Ti127 2.76", "H200": "S193 1.35"}, "bader_charges_e": {"C191": -0.04, "C192": -0.03, "S193": -0.22, "H200": -0.03}, "moments_muB": {"cell": 0.52, "C191": 0.41, "C192": 0.01, "S193": 0.14, "H200": 0.0}, "work_function_eV": 3.58, "dipole_e_Å": -0.98}, {"state": "the path's end", "is": "a minimum", "energy_eV": 1.1, "lengths_Å": {"H200–S193": 1.35, "S193–C192": 3.86, "C191–H200": 5.35}, "bonded_neighbours_Å": {"C191": "H199 1.09, C192 1.33, C190 1.49", "C192": "H201 1.09, H202 1.09, C191 1.33", "S193": "H200 1.35, Ti132 2.61, Ti127 2.66", "H200": "S193 1.35"}, "bader_charges_e": {"C191": -0.04, "C192": -0.05, "S193": -0.48, "H200": -0.07}, "work_function_eV": 3.79, "dipole_e_Å": -1.18}, {"state": "the surface after the step", "is": "a minimum", "lengths_Å": {"H200–S193": 1.35}, "bonded_neighbours_Å": {"S193": "H200 1.35, Ti132 2.61, Ti127 2.66", "H200": "S193 1.35"}, "bader_charges_e": {"S193": -0.48, "H200": -0.07}, "work_function_eV": 3.82, "dipole_e_Å": -1.21}, {"state": "the leaving gas", "is": "a molecule of C₄H₈", "bonded_neighbours_Å": {"C191": "H199 1.09, C192 1.33, C190 1.50", "C192": "H201 1.08, H202 1.08, C191 1.33"}, "bader_charges_e": {"C191": -0.03, "C192": -0.05}, "homo_lumo_gap_eV": {"r²SCAN+rVV10": 6.05}}], "positions_Å": {"saddle 1": "Ti127 9.36 14.67 12.32; Ti132 10.69 12.03 12.30; C189 7.39 13.33 18.84; C190 8.83 13.21 18.31; C191 8.92 13.66 16.89; C192 8.71 12.71 15.76; S193 10.02 13.35 14.64; H194 7.31 12.93 19.85; H195 7.07 14.37 18.86; H196 6.69 12.78 18.20; H197 9.17 12.18 18.40; H198 9.47 13.82 18.95; H199 8.58 14.68 16.68; H200 10.40 13.87 15.99; H201 7.74 12.74 15.26; H202 8.97 11.69 16.01", "the surface after the step": "Ti127 9.37 14.66 12.37; Ti132 10.68 12.05 12.37; S193 9.94 13.25 14.56; H200 11.11 13.80 14.92"}}, {"sort": "S–C scission", "equation": "C₄H₉S* → C₄H₉* + S*", "reacting_bonds": {"where_the_path's_search_began": "with the C brought to a Ti atom bonded to five N and one S, for the second molecule that was tried", "bonds_to_break": ["S235–C234"], "pairs_that_the_search_drew_together": ["C234–Ti125"]}, "outcome": "One saddle was found on the path.", "doubts": ["Some of these results are doubtful; see the notes after them."], "values": [{"quantity": "energy of the highest saddle, from the surface before it", "eV": {"r²SCAN+rVV10": 2.65, "optB88-vdW": 2.66, "rev-vdW-DF2": 2.73, "RPBE": 3.12}, "agreement": "The slab's 3 methods with dispersion agree on the sign, and span 0.08 eV, or 3% of r²SCAN+rVV10's value. RPBE, without dispersion, has the same sign as r²SCAN+rVV10."}, {"quantity": "reaction energy with all the products on the surface, from the surface before it", "eV": {"r²SCAN+rVV10": 2.25, "optB88-vdW": 2.38, "rev-vdW-DF2": 2.47, "RPBE": 2.83}, "agreement": "The slab's 3 methods with dispersion agree on the sign, and span 0.22 eV, or 10% of r²SCAN+rVV10's value. RPBE, without dispersion, has the same sign as r²SCAN+rVV10."}], "states": [{"state": "the saddle", "is": "a saddle", "energy_eV": 2.65, "lengths_Å": {"S235–C234": 2.9, "C234–Ti125": 2.34}, "imaginary_wavenumber_per_cm": 546, "bonded_neighbours_Å": {"Ti125": "N143 2.09, N157 2.09, N148 2.13, N160 2.14, N105 2.17, C234 2.34", "C234": "H243 1.09, H244 1.09, C233 1.50, Ti125 2.34", "S235": "Ti130 2.16"}, "bader_charges_e": {"Ti125": 1.93, "C234": -0.32, "S235": -0.77}, "moments_muB": {"cell": 0.36, "Ti125": -0.03, "C234": 0.35, "S235": 0.08}, "work_function_eV": 3.85, "dipole_e_Å": -1.27, "other_bonds_since_the_reactants": "Ti125–S235 parted"}, {"state": "the path's end", "is": "a minimum", "energy_eV": 2.25, "lengths_Å": {"S235–C234": 3.28, "C234–Ti125": 2.0}, "bonded_neighbours_Å": {"Ti125": "C234 2.00, N157 2.10, N143 2.12, N160 2.14, N148 2.17, N105 2.45", "C234": "H243 1.11, H244 1.12, C233 1.51, Ti125 2.00", "S235": "Ti130 2.15"}, "bader_charges_e": {"Ti125": 1.96, "C234": -0.47, "S235": -0.8}, "work_function_eV": 3.87, "dipole_e_Å": -1.29, "other_bonds_since_the_reactants": "Ti125–S235 parted"}], "notes_on_the_results": {"doubts": ["The path's start lies 0.54 eV above the surface before the step. No path up to it was converged, so a higher saddle may lie there."]}}], "notes_on_the_results": {"doubts": ["The layer is crowded, in that its weakest molecule gains up to 0.6 eV less than a lone one in r²SCAN+rVV10. Any one molecule's loss can relieve that, so a fast loss may only thin the layer.", "In C₄H₉S* → C₄H₉* + S* nothing was followed to the gas. Its products lie where the path ended, which may be far above their lowest places. So the molecule may decompose nearly as fast as it crosses that top."]}, "run_times": ["r²SCAN+rVV10 relaxation, with the learned potential PET-MAD choosing the steps, 2 runs (288 to 300 atoms): 189 to 247 s each on 32 vCPUs (AMD EPYC).", "r²SCAN+rVV10 single point, with a search for lower electronic states, 16 runs (288 to 300 atoms): 403 to 1,342 s each on 32 vCPUs (AMD EPYC, Intel Xeon).", "search for the step's paths with the learned potential PET-MAD and D3(BJ), 2 runs (300 atoms): 7,678 to 10,412 s each on 32 vCPUs (Intel Xeon).", "r²SCAN+rVV10 search for saddles and their ends in the DFT code, with the learned potential PET-MAD choosing the steps, 4 runs (300 atoms): 3,356 to 15,264 s each on 32 vCPUs (AMD EPYC, Intel Xeon).", "rev-vdW-DF2 single point, with a search for lower electronic states (300 atoms): 416 s on 32 vCPUs (Intel Xeon).", "optB88-vdW single point, with a search for lower electronic states (300 atoms): 305 s on 32 vCPUs (AMD EPYC).", "RPBE single point, with a search for lower electronic states (300 atoms): 936 s on 32 vCPUs (Intel Xeon).", "rev-vdW-DF2 single points on 2 structures in the DFT code, with a search for lower electronic states (300 atoms): 607 s on 32 vCPUs (AMD EPYC).", "optB88-vdW single points on 2 structures in the DFT code, with a search for lower electronic states (300 atoms): 575 s on 32 vCPUs (AMD EPYC).", "RPBE single points on 2 structures in the DFT code, with a search for lower electronic states (300 atoms): 830 s on 32 vCPUs (AMD EPYC).", "r²SCAN+rVV10 relaxation of a molecule in the DFT code, with the learned potential PET-MAD choosing the steps (12 atoms): 21 s on 8 vCPUs (AMD EPYC).", "r²SCAN+rVV10 single point of a molecule in the DFT code, with a search for lower electronic states (12 atoms): 29 s on 8 vCPUs (AMD EPYC).", "rev-vdW-DF2 single point of a molecule in the DFT code, with a search for lower electronic states (12 atoms): 36 s on 8 vCPUs (Intel Xeon).", "optB88-vdW single point of a molecule in the DFT code, with a search for lower electronic states (12 atoms): 39 s on 8 vCPUs (Intel Xeon).", "RPBE single point of a molecule in the DFT code, with a search for lower electronic states (12 atoms): 20 s on 8 vCPUs (Intel Xeon).", "rev-vdW-DF2 single points on 4 structures in the DFT code, with a search for lower electronic states (300 atoms): 1,257 s on 32 vCPUs (AMD EPYC).", "optB88-vdW single points on 4 structures in the DFT code, with a search for lower electronic states (300 atoms): 1,173 s on 32 vCPUs (AMD EPYC).", "RPBE single points on 4 structures in the DFT code, with a search for lower electronic states (300 atoms): 2,234 s on 32 vCPUs (Intel Xeon).", "r²SCAN+rVV10 force constants by finite differences in the DFT code, 2 runs (300 atoms): 1,503 to 2,919 s each on 32 vCPUs (AMD EPYC, Intel Xeon)."]}